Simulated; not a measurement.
{"formula": "TiF2", "space_group": "Pc", "property": "Bader charges", "method": {"name": "r²SCAN+U+rVV10 (U = 1.4 eV on Ti), with Bader's analysis of the density", "program": "our DFT code", "known_error": "In our tests on over 100 crystals, our DFT code's and VASP's mean charges of an element differed by 0.01 e in the median, and by about 0.3 e at most, in perchlorates, where our DFT code's match a calculation with all the electrons."}, "notes": ["A Bader charge is not an oxidation state: in a salt it's usually smaller, and in an alloy it also counts how the atoms share the space.", "Our own script averages the atoms' charges, and gives any maximum of the density on a bond between two like atoms of a non-metal or metalloid to those atoms.", "The remaining notes are on the crystal's structure and ground state.", "A non-collinear magnetic order, of which none was calculated, may be lower.", "In our tests on five chlorides and bromides, the gap in r²SCAN with a U was up to 1.5 eV too narrow. We have tested no fluoride, whose gap may be several eV too narrow.", "r²SCAN+U+rVV10 can choose the wrong magnetic order, or give one to a crystal that really has none.", "A U can give moments to a compound with one d electron that really has none, as it does the metal SrVO₃, and VO₂, whose ions really pair.", "With a U, an order of the d orbitals can distort a crystal far more than it really does."], "structure": {"cell": {"a": 5.113, "b": 2.926, "c": 5.139, "beta": 109.3}, "sites": [["Ti", "2a", 0, 0.2419, 0], ["F", "2a", 0.2583, 0.2567, 0.4123], ["F", "2a", 0.7415, 0.2567, 0.2424]], "relaxed_in": "r²SCAN+U+rVV10 (U = 1.4 eV on Ti)", "starting_structure": "a calculated one from the Open Quantum Materials Database"}, "values": {"mean_charges_e": {"Ti": 1.55, "F": -0.78}, "mean_basin_volumes_Å3": {"Ti": 10.4, "F": 12.9}}, "ground_state": {"method": "r²SCAN+U+rVV10", "program": "our DFT code", "energy_above_hull_meV_per_atom": 348, "magnetic_order": "antiferromagnetic"}, "notes_on_the_results": {"notes": ["The remaining notes are on the crystal's structure and ground state.", "The crystal's structure is within 0.1 Å of space group R3m.", "The crystal's relaxation began in space group R3m with 3 atoms in the primitive cell, and didn't keep that symmetry.", "The crystal lies 348 meV per atom above another structure of this formula, one from the Materials Project in space group Fm-3m."]}, "run_times": {"this_property": ["Our DFT code, r²SCAN+U+rVV10 single point with Bader charges (12 atoms, 400 k-points, spin-polarised): 1.8 min on 16 vCPUs (Intel Xeon)."]}}